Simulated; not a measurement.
{"formula": "CaLa3Zn3", "space_group": "Cmmm", "property": "electric field gradients and quadrupole couplings", "method": {"name": "r²SCAN", "program": "dft", "known_error": "In our tests on 74 crystals, 83 quadrupole couplings of various elements lay typically 10% from the measured ones, and within 25% four times in five, though small ones can be far off."}, "notes": ["The gradients are for atoms at rest. Vzz is the tensor's principal value of largest size. A coupling is the size of eQVzz/h, for the isotope's tabulated quadrupole moment Q (Stone, IAEA, INDC(NDS)-0833, 2021). A site's number counts its element's sites in the structure's order."], "caution": "Some of these results are doubtful; see the notes after them.", "structure": {"cell": {"a": 10.386, "b": 10.605, "c": 7.146}, "sites": [["Ca", "4g", 0.2965, 0, 0], ["La", "4h", 0.2601, 0, 0.5], ["La", "4i", 0, 0.2063, 0], ["La", "4j", 0, 0.2911, 0.5], ["Zn", "4k", 0, 0, 0.3072], ["Zn", "8m", 0.25, 0.25, 0.2458]], "relaxed_in": "r²SCAN", "starting_structure": "a calculated one from the Alexandria database"}, "values": {"sites": {"Ca": {"Vzz_1e21_V_per_m2": -2.33, "asymmetry": 0.39, "isotope": "43Ca", "quadrupole_coupling_size_MHz": 2.3, "highest_NQR_line_MHz": 0.485}, "La1": {"Vzz_1e21_V_per_m2": 7.74, "asymmetry": 0.05, "Vzz_axis": "along a", "isotope": "139La", "quadrupole_coupling_size_MHz": 38.5, "highest_NQR_line_MHz": 8.25}, "La2": {"Vzz_1e21_V_per_m2": -3.57, "asymmetry": 0.29, "Vzz_axis": "along a", "isotope": "139La", "quadrupole_coupling_size_MHz": 17.8, "highest_NQR_line_MHz": 3.77}, "La3": {"Vzz_1e21_V_per_m2": 2.35, "asymmetry": 0.98, "isotope": "139La", "quadrupole_coupling_size_MHz": 11.7, "highest_NQR_line_MHz": 2.25}, "Zn1": {"Vzz_1e21_V_per_m2": 2.02, "asymmetry": 0.19, "isotope": "67Zn", "quadrupole_coupling_size_MHz": 5.97, "highest_NQR_line_MHz": 1.78}, "Zn2": {"Vzz_1e21_V_per_m2": -3.08, "asymmetry": 0.45, "isotope": "67Zn", "quadrupole_coupling_size_MHz": 9.1, "highest_NQR_line_MHz": 2.63}}}, "ground_state": {"method": "r²SCAN", "program": "dft", "energy_above_hull_meV_per_atom": 63, "magnetic_order": "none"}, "notes_on_the_results": {"notes": ["At Ca, Zn1 and Zn2, a coarser mesh of k-points may change the gradient by up to a quarter, or by 0.04 × 10²¹ V/m² where it is small.", "Where the asymmetry is near 1, Vzz's sign and axis say little."]}, "run_times": {"this_property": ["r²SCAN single point with electric field gradients, 2 runs (14 atoms): 15 s (250 k-points) and 26 s (500 k-points) on 16 vCPUs (AMD EPYC)."]}}